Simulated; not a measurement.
{"formula": "FrPd2F5", "space_group": "Imma", "property": "electric field gradients and quadrupole couplings", "method": {"name": "r²SCAN", "program": "dft", "known_error": "In our tests on 74 crystals, none a known magnet or with a U, 83 quadrupole couplings lay typically 10% from the measured ones, but small ones can be far off, and in four salts with nearly degenerate d orbitals Fe's Mössbauer splittings were mostly 1.6 to 3 times too large."}, "notes": ["The gradients are for atoms at rest. Vzz is the tensor's principal value of largest size. A site's number counts its element's sites in the structure's order.", "We haven't compared a gradient at Fr with measurement, so the known error doesn't cover it.", "The gradients are those of the magnetic state, whose order, uneven filling of the orbitals or slight distortion can give a site a gradient or an asymmetry that the structure's symmetry forbids. Where it makes a site's atoms differ, the largest is given.", "The values leave out spin–orbit coupling.", "The remaining notes are on the crystal's structure and ground state.", "Nearly all the compounds of Fr from which the hull is built are copies of like elements' compounds, so a missing competing phase is likelier than usual.", "r²SCAN can choose the wrong magnetic order, or give one to a crystal that really has none."], "caution": "Some of these results are doubtful; see the notes after them.", "values": {"sites": {"Fr": {"Vzz_1e21_V_per_m2": 12.0, "asymmetry": 0.91}, "Pd1": {"Vzz_1e21_V_per_m2": null}, "Pd2": {"Vzz_1e21_V_per_m2": null}, "F1": {"Vzz_1e21_V_per_m2": 12.3, "asymmetry": 0.3, "Vzz_axis": "along b"}, "F2": {"Vzz_1e21_V_per_m2": 14.5, "asymmetry": 0.5, "Vzz_axis": "at 13° to its shortest bond (to Pd)"}}}, "structure": {"cell": {"a": 6.586, "b": 7.98, "c": 10.771}, "sites": [["Fr", "4e", 0, 0.25, 0.6137], ["Pd", "4a", 0, 0, 0], ["Pd", "4c", 0.25, 0.25, 0.25], ["F", "4e", 0, 0.25, 0.9206], ["F", "16j", 0.248, 0.0744, 0.121]], "relaxed_in": "r²SCAN", "starting_structure": "a guess, made by putting other elements into another crystal's structure, with its cell estimated from like compounds, by learned potentials and a fit to DFT's volumes"}, "ground_state": {"method": "r²SCAN", "program": "dft", "energy_above_hull_meV_per_atom": 0, "magnetic_order": "antiferromagnetic"}, "notes_on_the_results": {"notes": ["In 10²¹ V/m², Vzz comes out as −3.45 (asymmetry 0.31) at Pd1 and −26.0 (asymmetry 0.01) at Pd2. That isn't given as a value, since it's what is left of large parts that cancel, on which our codes have disagreed.", "By Löwdin's projections, F1's p orbital along the axis of Vzz holds 1.78 electrons, and the two across it 1.96 each on average; F2's p orbital along the axis of Vzz holds 1.74 electrons, and the two across it 1.95 each on average. These counts move charge from anions to cations, so they compare only between sites with like neighbours, and to about 0.03 electron. In our tests such counts followed large changes of a gradient, but not always those of about 10%.", "Where the asymmetry is near 1, Vzz's sign and axis say little.", "The remaining notes are on the crystal's structure and ground state.", "Without a U, the gap in r²SCAN of a compound with moments on an open d shell can be several times too narrow."]}, "run_times": {"this_property": ["r²SCAN single point with electric field gradients (16 atoms, 144 k-points, spin-polarised): 29 s on 16 vCPUs (Intel Xeon).", "r²SCAN single point (16 atoms, 144 k-points, spin-polarised): 47 s on 16 vCPUs (Intel Xeon).", "Together these used 20 vCPU-minutes."]}}